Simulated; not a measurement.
{"formula": "Cu2CdSnS4", "space_group": "I-42m", "property": "point defect", "of": {"defect": "Sn on Cu's site"}, "method": {"name": "HSE06 supercell at one k-point, with the atoms relaxed from where r²SCAN left them after a search in PBEsol, and corrected for its size, with r²SCAN's changes of energy in a larger supercell of 128 atoms", "program": "VASP 6.6.1, with our DFT code for the band gap and the permittivities, our DFT code for the step to the valence-band top and the gap's change on relaxing, and pydefect 0.10.1 for the correction", "known_error": "This sort of defect wasn't checked systematically, but donors' levels deeper than 0.1 eV were 0.3 eV from measured ones on average, and anion vacancies' 0.5 eV; those tests had no larger supercell and no relaxation in the hybrid. Any check of this hybrid's levels against measurement, here or in the notes, used r²SCAN's step from the supercell's highest filled level to the valence-band top. None was repeated with the hybrid's own step, which is used here. That step is calculated in our DFT code, and is taken to be the same in VASP."}, "notes": ["Charges from +3 to +1 were calculated, in a supercell of 48 atoms whose images lie 10.4 Å apart. There, at one mean-value k-point, away from Γ, VASP relaxed nine defect structures with PBEsol, and then, with r²SCAN, the best at each charge that the defect held. A relaxation stops, often at its first step in the second functional, once it is predicted to gain under 4 meV more in the first or 8 meV in the second, and that gain is counted. One that runs out of steps may have up to 50 meV left. The size correction (after Kumagai and Oba) uses a static permittivity of 11.6 to 11.7 by axis, from our DFT code's perturbation theory with r²SCAN. That functional gives this crystal a direct gap of only 0.29 eV, so the permittivity is a rough one, from a coarse k-mesh that avoids the points of high symmetry.", "Only the nearest neighbours are listed, so longer bonds may be left out.", "The remaining notes are on the crystal's structure and ground state.", "r²SCAN puts Cu's and Ag's filled d levels too high, so such a compound's gap is typically 0.6 to 1.1 eV too narrow, and can close."], "caution": "Some of these results are doubtful; see the notes after them.", "values": {"host_band_gap_eV": 1.21, "stable_charges": [3, 2, 1, 0], "further_charges_may_be_stable": true, "transition_levels": [{"charges": "+3/+2", "above_valence_band_eV": 0.04, "below_conduction_band_eV": 1.16}, {"charges": "+2/+1", "above_valence_band_eV": 0.11, "below_conduction_band_eV": 1.1}, {"charges": "+1/0", "above_valence_band_eV": 1.2, "below_conduction_band_eV": 0.01, "kind": "shallow donor"}]}, "structure": {"cell": {"a": 5.582, "c": 10.882}, "sites": [["Cu", "4d", 0, 0.5, 0.25], ["Cd", "2a", 0, 0, 0], ["Sn", "2b", 0, 0, 0.5], ["S", "8i", 0.2416, 0.2416, 0.3603]], "relaxed_in": "r²SCAN", "starting_structure": "a calculated one from the Materials Project"}, "ground_state": {"method": "r²SCAN", "program": "our DFT code", "energy_above_hull_meV_per_atom": 6, "magnetic_order": "none"}, "notes_on_the_results": {"notes": ["VASP then relaxed the perfect cell and three of the defect's structures in HSE06, on the same lattice. The perfect cell's atoms moved by up to 0.04 Å, which gained 0.15 eV, and the defect's structures were given the same moves beforehand. The valence-band top is the perfect cell's highest level, moved by HSE06's own step from its k-point to the true top. The gap of 1.21 eV is HSE06's by our DFT code on r²SCAN's structure, plus the 0.14 eV by which relaxing widened it in the crystal's own cell. These values leave out spin–orbit coupling, which narrows the ground state's gap by 0.03 eV. The step from the perfect cell's highest filled level to the valence-band top is 0.17 eV, by two HSE06 runs in our DFT code: the relaxed perfect supercell at its one k-point, and the crystal's own cell on a k-mesh, with its atoms given that part of the supercell's moves which keeps the crystal's symmetry. Having only one k-point shifts that level, usually downwards through the exact exchange, and counting the step from it cancels that error.", "With r²SCAN, VASP also relaxed the states that are stable or nearly so in a larger supercell, of 128 atoms whose images lie 15.6 Å apart, and corrected them likewise. That changed their energies by +0.03 eV at +3, +0.02 eV at +2 and 0.00 eV at +1. HSE06 wasn't run in that cell, and its energies at those charges are given the same changes.", "As the Fermi level rises through the gap, the defect's charge goes from +3 to +2, then +1, then 0. (+3/+2) lies 0.04 eV above the valence-band top and 1.16 eV below the conduction-band bottom. (+2/+1) lies 0.11 eV above the valence-band top and 1.10 eV below the conduction-band bottom. (+1/0) is shallow: no supercell had that charge, and a hydrogen-like model with a calculated band mass of 0.12 free-electron masses binds it by roughly 0.012 eV. No negative state was found to be stable in the gap.", "Counting from the valence-band top, the study from r²SCAN's energies, in HSE06's gap of 1.07 eV on r²SCAN's structure, has (+3/+2) at 0.05 eV; (+2/+1) at 0.23 eV; (+1/0) shallow, about 0.012 eV from the conduction-band bottom by a hydrogen-like model.", "At a charge of +3, it has 4 S at 2.44 Å, where Cu had 4 S at 2.33 Å. At a charge of +2, with one unpaired electron and 83% of the atoms' spin on one Sn and four S, it has 4 S at 2.58 Å, where Cu had 4 S at 2.33 Å. At a charge of +1, it has 4 S at 2.69 to 2.75 Å, where Cu had 4 S at 2.33 Å, and lies 0.3 Å off the site.", "The defect's own relaxation in HSE06 gained 0.07 eV at +3, 0.05 eV at +2 and 0.03 eV at +1.", "No run was made at a charge of 0, so a deeper state there isn't ruled out. No run was made at a negative charge, since the search stops where PBEsol shows no level of the defect's own for more electrons, so such a state isn't ruled out. That near the valence-band top, and at so high a charge, (+3/+2) and (+2/+1) may not lie in the gap at all, given the error of the correction for the cell's size.", "A shallow level's depth isn't the hybrid's own, since the model takes its mass and permittivity from the study in r²SCAN. The charge +2 is stable by only 0.04 eV, which is within this method's error, so it may not be stable at all."]}, "run_times": {"this_property": ["Our DFT code, HSE06 single point with band energies (8 atoms, 5×5×5 k-mesh, bands at 2 k-points): 56 s on 16 vCPUs (AMD EPYC).", "Our DFT code, r²SCAN single point with band energies (8 atoms, 147 k-points, bands at 4 k-points): 10 s on 4 vCPUs (AMD EPYC).", "Our DFT code, r²SCAN DFPT permittivity and Born charges with their ground state (8 atoms, 75 k-points): 9.0 min on 4 vCPUs (AMD EPYC).", "Our DFT code, r²SCAN DFPT Γ-point phonons with their ground state (8 atoms, 75 k-points): 8.0 min on 16 vCPUs (AMD EPYC).", "pydefect, finite-size charge corrections, 18 runs: 2 to 3 s each on 4 vCPUs, summing to 43 s.", "Our DFT code, HSE06 single point of the perfect supercell for the step to the valence-band top (48 atoms, 1 k-point): 1.8 min on 16 vCPUs (Intel Xeon).", "Our DFT code, HSE06 single point with band edges, on the relaxed atoms, for the step to the valence-band top (8 atoms, 125 k-points): 90 s on 16 vCPUs (Intel Xeon).", "Our DFT code, HSE06 single point with band edges for the step to the valence-band top (8 atoms, 125 k-points): 28 s on 16 vCPUs (Intel Xeon).", "Its runs, timed or not, include those on the perfect crystal, and the semilocal search for the defect's structures."]}}